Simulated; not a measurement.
{"formula": "BaNiF4", "space_group": "Cmc2_1", "property": "the electronic and static permittivities, Born charges and optical vibrations at Γ", "method": {"name": "the dielectric response, starting from the crystal as relaxed in HSEsol", "program": "our DFT code", "as_run": ["Our DFT code calculated the response to a field and the vibrations at Γ by perturbation theory in HSEsol, for the relaxed crystal, in its magnetic order and averaged over that order's domains. The force constants come from a coarser k-mesh than usual, on which soft polar vibrations come out too soft."], "in_general": "Perturbation theory gives the electronic permittivity and, except in most magnets, the Born charges. Where it can't take the ground state's functional, another stands in. Harmonic vibrations give the ions' part. Against measurements, r²SCAN's electronic permittivity was typically 5% off (HSE06's 2%), at worst 31% high or 66% low, and the top frequency 3%. Across 120 crystals, r²SCAN's static permittivity was typically 4% off below 20, and 21% above. Our DFT code gives the electrons' response and force constants. A repeat uses VASP. Our own scripts take slopes where runs give only forces or Berry phases, impose symmetry and sum rules, find the modes, and apply Gonze and Lee's formulas."}, "notes": ["Our DFT code calculated the response to a field and the vibrations at Γ by perturbation theory in HSEsol, for the relaxed crystal, in its magnetic order and averaged over that order's domains. The force constants come from a coarser k-mesh than usual, on which soft polar vibrations come out too soft."], "caution": "Some of these results are doubtful; see the notes after them.", "structure": {"cell": {"a": 4.105, "b": 14.407, "c": 5.76}, "sites": [["Ba", "4a", 0, 0.1467, 0], ["Ni", "4a", 0, 0.4129, 0.0418], ["F", "4a", 0, 0.0809, 0.5482], ["F", "4a", 0, 0.3018, 0.2372], ["F", "4a", 0, 0.3344, 0.7685], ["F", "4a", 0, 0.4735, 0.3555]], "relaxed_in": "HSEsol", "starting_structure": "a measured one from the Crystallography Open Database"}, "values": {"electronic_permittivity": null, "static_permittivity": null, "refractive_index": null, "birefringence": null, "lowest_optical_vibration_at_Γ_in_cm⁻¹": null, "highest_vibration_at_Γ_without_the_longitudinal_shift_in_cm⁻¹": null, "highest_vibration_at_Γ_with_the_longitudinal_shift_in_cm⁻¹": null}, "notes_on_the_results": {"notes": ["This tool's values are printed only as calculated, and are too unsure to count as results. It has a soft vibration that may be polar, which may need a finer k-mesh than is used for a cell of this size.", "Electronic permittivity ε∞, with the ions held: 2.50 along a, 2.36 along b and 2.45 along c, with a mean of 2.43. Well below the gap and above the vibrations, the mean gives a refractive index of 1.560, and the birefringence is 0.044.", "Born charges in e, as means over directions: Ba +2.68 (principal values +2.34, +2.81 and +2.88), Ni +2.10, F1 −1.18 (principal values −1.75, −1.04 and −0.76), F2 −1.23, F3 −1.22 (principal values −1.46, −1.23 and −0.97), F4 −1.15 (principal values −1.61, −0.93 and −0.92). For a shift and a field along c they are +2.70, +2.19, −1.01, −1.19, −1.42 and −1.27.", "The static permittivity is too unsure to count as a result. It rests on a soft polar vibration, at about 49 cm⁻¹, which may need a finer k-mesh than this calculation has. As calculated, the static permittivity would be 7.65 along a, 16.5 along b and 7.96 along c, with a mean of 10.7. The polar vibrations' mean frequency, weighted by what each adds and taken over inverse squares, is only roughly 68 cm⁻¹.", "Optical vibrations at Γ, without the longitudinal shift, run from 49 to 514 cm⁻¹, and number 33. The lowest one's kinetic energy is 59% Ba and 31% F, and the highest one's 95% F. With the field that a long polar wave brings, the highest frequency in any direction is 533 cm⁻¹, and that vibration's kinetic energy is 83% F and 16% Ni."], "on_the_method": {"caveats": ["This tool's values are printed only as calculated, and are too unsure to count as results. It has a soft vibration that may be polar, which may need a finer k-mesh than is used for a cell of this size.", "The static permittivity is too unsure to count as a result. It rests on a soft polar vibration, at about 49 cm⁻¹, which may need a finer k-mesh than this calculation has."]}}, "run_times": {"this_calculation": ["Our DFT code, HSEsol DFPT Γ-point phonons with their ground state (24 atoms, 12 k-points, spin-polarised): 3.3 h on 32 vCPUs (Intel Xeon).", "Our DFT code, HSEsol single point (24 atoms, 8 k-points, spin-polarised): 4.0 min on 16 vCPUs (AMD EPYC).", "Our DFT code, HSEsol DFPT permittivity and Born charges with their ground state (24 atoms, 8 k-points, spin-polarised): 15 min on 16 vCPUs (Intel Xeon).", "Together these used 109 vCPU-hours."]}}